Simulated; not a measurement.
{"formula": "La4Bi2O9", "space_group": "P1", "property": "point defect", "of": {"defect": "F on O's site", "site": ["O", "1a", 0.1668, 0.598, 0.5796]}, "method": {"name": "r²SCAN supercell at one k-point, searched from several starting structures in PBEsol, corrected for its size, and set against HSE06's band edges", "program": "VASP 6.6.1, with our DFT code for the band edges and the permittivity, and pydefect 0.10.1 for the correction"}, "notes": ["Only the nearest neighbours are listed, so longer bonds may be left out. In such a compound of Bi, HSE06's gap may be too wide as well as too narrow, and the levels' depths err with it. The edges' error also passes into the formation energies of charged states, and of those with a shallow or localised carrier.", "The remaining notes are on the crystal's structure and ground state.", "With spin–orbit coupling a gap in r²SCAN is usually too narrow, so it needn't be nearer the real one than the gap without."], "caution": "Some of these results are doubtful; see the notes after them.", "structure": {"cell": {"a": 5.815, "b": 5.842, "c": 9.325, "alpha": 108.78, "beta": 93.94, "gamma": 92.45}, "sites": [["La", "1a", 0, 0, 0], ["La", "1a", 0.0092, 0.3597, 0.723], ["La", "1a", 0.0465, 0.6783, 0.3611], ["La", "1a", 0.5638, 0.4941, 0.0176], ["Bi", "1a", 0.4609, 0.8434, 0.7441], ["Bi", "1a", 0.6219, 0.0811, 0.3179], ["O", "1a", 0.1668, 0.598, 0.5796], ["O", "1a", 0.2702, 0.1703, 0.8591], ["O", "1a", 0.2928, 0.7077, 0.9003], ["O", "1a", 0.3832, 0.7468, 0.2599], ["O", "1a", 0.7608, 0.6578, 0.844], ["O", "1a", 0.7666, 0.1747, 0.8648], ["O", "1a", 0.8241, 0.8332, 0.1748], ["O", "1a", 0.837, 0.3302, 0.2028], ["O", "1a", 0.8519, 0.0498, 0.4926]], "relaxed_in": "r²SCAN", "starting_structure": "a calculated one from the Materials Project"}, "values": {"host_band_gap_eV": 3.61, "stable_charges": [1, -1], "transition_levels": [{"charges": "+1/-1", "above_valence_band_eV": 2.43, "below_conduction_band_eV": 1.18}], "formation_energy_with_fermi_level_at_valence_band_top_eV": {"+1": -1.86, "-1": 3.0}, "formation_energy_with_fermi_level_in_mid_gap_eV": -0.05, "growth_for_these_energies": {"favours_the_defect": "most", "chemical_potentials_from_elements_at_0_K_eV": {"F": -4.43, "O": -2.32}, "in_equilibrium_with": ["the phases into which the crystal would decompose, in its place", "elemental Bi", "solid La₂O₃ from the Materials Project", "solid La₃Bi₅O₁₂ (structure by analogy)", "solid LaOF from the Materials Project"]}}, "ground_state": {"method": "r²SCAN", "program": "our DFT code", "energy_above_hull_meV_per_atom": 96, "magnetic_order": "none"}, "notes_on_the_results": {"notes": ["Charges from +1 to −1 were calculated, in a supercell of 60 atoms whose images lie 10.6 Å apart. There, at one mean-value k-point, away from Γ, VASP relaxed 14 defect structures with PBEsol, and then, with r²SCAN, the best at each charge that the defect held. A relaxation stops, often at its first step in the second functional, once it is predicted to gain under 4 meV more in the first or 8 meV in the second, and that gain is counted. One that runs out of steps may have up to 50 meV left. The size correction (after Kumagai and Oba) uses a static permittivity of 11 to 25 by axis. Of three sites it is on the one that is lowest at a charge of +1, by 0.72 and 0.93 eV in PBEsol. Its other charges were started only there, and on another site its levels may differ. Of the nine sites that O has, only three were calculated.", "Aligned by the mean electrostatic potential, HSE06's valence-band top lies 0.43 eV below r²SCAN's, and its conduction-band bottom 0.29 eV above r²SCAN's, whose gap is 2.89 eV with the supercell's settings. These values leave out spin–orbit coupling, which narrows the ground state's gap by 0.13 eV. Unless it is said below, a deep level stays put while those edges move, so its depth changes by that edge's shift.", "The level (+1/−1) takes more than one electron at once (negative U), and there the charge 0 lies 0.13 eV higher with its electron self-trapped (and its self-interaction taken out).", "At a charge of +1, it has 2 La at 2.37 to 2.47 Å and 1 Bi at 2.79 Å, where O had 2 La at 2.30 to 2.41 Å and 1 Bi at 2.31 Å, and lies 0.3 Å off the site. At a charge of −1, it has 2 La at 2.47 Å, 1 O at 2.99 Å and 1 Bi at 3.00 Å, where O had 2 La at 2.30 to 2.41 Å and 1 Bi at 2.31 Å, and lies 0.8 Å off the site, and one O atom has moved 2.0 Å off its site.", "These energies put the crystal 96 meV per atom above its competing phases of other formulas, so it is taken as level with them, which narrows the chemical potentials' range or fixes them.", "The following capture's numbers are only for information, and aren't settled, since one of its two states is never stable. At a charge of 0 the defect can capture a hole from the valence-band top, which frees 2.56 eV. The atoms then move, by 5.2 amu^½ Å in mass-weighted distance, and give 1.66 eV to phonons, so the emission peaks at 0.90 eV. Of that relaxation, 0.33 eV is the correction for the cell's size, mostly for the ions' polarisation beyond it. The motion and its forces are only those within the cell. By the forces that set off that motion, the phonons' mean energy is 33 meV, and so the Huang–Rhys factor is 51. That makes the band 0.55 eV wide at half its height in the cold, and 0.73 eV at 300 K. The two states' parabolas cross 0.12 eV up, which is the classical barrier to capture without light. Any error in HSE06's gap passes into these energies. This capture is at the level (+1/0), 2.56 eV above the valence-band top and 1.04 eV below the conduction-band bottom. That isn't among the levels above, since the state at a charge of 0 misses being stable by 0.13 eV where it comes nearest. In that state the electron traps itself. 55% of its orbital is on one Bi, with 20% in all on two O nearby. The Bi's 4 bonds to O, of 2.13 to 2.41 Å, lengthen by between 0.01 and 0.66 Å. The Bi moves 0.36 Å relative to those neighbours.", "Much of the conduction-band bottom lies on La, whose 4f levels r²SCAN misplaces, so the defect's levels are less sure than usual.", "With the Fermi level at the valence-band top, the formation energy is 0.71 eV at a charge of 0. By these runs that charge is never stable.", "F₂ and O₂ are taken as no richer than at 1000 K and 1 bar, and all else is at 0 K. With the Fermi level less than 1.86 eV above the valence-band top, or less than 0.60 eV below the conduction-band bottom, its energy is below zero, so it would form until it had pushed the Fermi level back. No growth is in equilibrium with so unstable a crystal. Its own atoms' chemical potentials are on average 0.10 eV higher than those that are used, and one element's may be many times that, which would shift the formation energies, but not the levels.", "The remaining notes are on the crystal's structure and ground state.", "The crystal's relaxation moved far from the starting structure.", "Without spin–orbit coupling, a wide gap in r²SCAN of an oxide of Bi is typically within about 10% of the measured edge of absorption."], "on_the_method": {"known_error": "Twenty donors' levels were 0.15 eV from measured ones on average, but the seven deeper than 0.1 eV were 0.4 off and the worst 1.4; formation energies were 0.5 eV off for Schottky and Frenkel pairs, nearly all in halides, and a like calculation of neutral oxygen vacancies was 0.8 eV off."}}, "run_times": {"this_property": ["Our DFT code, r²SCAN single point (15 atoms, 36 k-points): 20 s on 4 vCPUs (Intel Xeon 6975P-C).", "Our DFT code, HSE06 single point with band energies (15 atoms, 36 k-points, bands at 3 k-points): 2.9 min on 16 vCPUs (AMD EPYC).", "Our DFT code, r²SCAN single point with band energies (15 atoms, 75 k-points, bands at 4 k-points): 68 s on 4 vCPUs (Intel Xeon Platinum 8124M).", "Our DFT code, r²SCAN DFPT Γ-point phonons, permittivity and Born charges with their ground state (15 atoms, 36 k-points, further k-points of its own for the field's response): 65 s on 16 vCPUs (AMD EPYC).", "pydefect, finite-size charge corrections, 20 runs: 2 to 4 s each on 4 vCPUs (Intel Xeon), summing to 48 s.", "Its runs, timed or not, include those on the perfect crystal, and any on an element, but not those behind its hull of competing phases."]}}